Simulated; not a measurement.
{"conductor": "Os (hcp)", "space_group": "P6_3/mmc (194)", "shape": "a free-standing wire along [0001]", "atoms_in_the_bare_cut's_repeat": "Os37", "nominal_diameter_nm_at_r²SCAN's_lattice": 1.24, "series": ["The wires of Os (hcp) along [0001]", "Conductors' bare wires of about 1.25 nm in diameter"], "about": "The ballistic conductance counts the channels that are open along the current, with the atoms at rest. It's the most that this perfect periodic structure could pass, with ideal contacts, and isn't a resistivity: a real line conducts far less once it's longer than a mean free path, and roughness can scatter its surface's states most.", "method": "Plane-wave PAW DFT in VASP, in r²SCAN, PBEsol and RPBE, at 450 eV, with the datasets Os, about 11 Å of vacuum and no dipole correction. The structure is r²SCAN's, and in PBEsol and RPBE it's scaled evenly to that method's own bulk volume, without being relaxed again. The self-consistent run, which gives the work function, has a Gaussian smearing of 0.06 eV, and k-points that span 60 Å or more. In its fixed potential we took the bands and their slopes at 45 k-points in r²SCAN, on a mesh that is 3 times as fine near the Fermi level. Our own script then continued each level linearly across its cell of that mesh, found the chemical potential at 300 K, and averaged the number of open channels over the electrons' energies. The bulk's values are calculated likewise, along the same direction. The nominal diameter and cross-section are those of a cylinder that holds the conductor's atoms at the bulk's mean volume for an atom. The excess energy is at 0 K, over as much of the bulk crystal as its atoms make. 1 fΩ m² is 10⁻¹⁵ Ω m², and one quantum is 77.5 µS.", "structure_found_by": "Of the round cuts of about this diameter through the crystal, we took the one that breaks the fewest bonds for its girth, by a count of bonds and not by DFT. It keeps r²SCAN's bulk lattice along its axis, in the shortest repeat. PBEsol relaxed all its atoms, both as cut and from a shaken start with no symmetry. The shaken one ended no lower, to within 10 meV, so r²SCAN then relaxed the other. Longer repeats and other packings weren't searched, so it needn't be the lowest form, and a real wire might reconstruct or break up. r²SCAN's relaxation has 0.1 eV of smearing, and k-points that span 40 Å or more. With those it also tried a start with parallel moments and one with mixed signs. The cell is 0.394 eV lower with moments, so it was relaxed again with them, and the other methods start from those. Each method's final run also started from larger moments, whose state is taken, with no further relaxation, if it's over 3 meV lower. Another magnetic order may be lower still.", "tests": "Our sums gave free electrons' exact conductance within 1% in one, two and three dimensions, but they can miscount at a node or a small gap, usually upwards, unless the mesh there is very fine. Several metals' bulk conductances are within about 1% of those that a second code, our DFT code, gave by another method, and CoSi's and CuAl2's within 3%. A finer mesh moved most tested bulks' by at most about 1%. In six wires, of Cu, Ru, Mo, NiAl, CoSi and NbAs, a cutoff of 600 eV, 5 Å more vacuum or denser k-points in the self-consistent run moved r²SCAN's conductance by at most 1.3%, its excess energy by 0.2% and its work function by 0.09 eV (2%). Two other settings matter more. ", "lab_check": "The conductance hasn't been checked against measurements. The work functions missed our check, on 24 clean faces of ten elements, in films of 1.5 nm or more, against Derry, Kern and Worth's recommended values (as arXiv:1902.07811 quotes them). On average r²SCAN's were 0.28 eV (5.9%) off, PBEsol's 0.20 eV (4.2%) and RPBE's 0.41 eV (8.7%), mostly too low, where our mark was 5%. Their changes between faces were 38 to 43% off, against a mark of 35%, though about 89% had the right sign.", "doubts": ["Some of these results are doubtful; see the notes after them."], "results": {"r²SCAN": {"ballistic_conductance_along": {"[0001]": {"in_quanta_of_2e2_over_h": 9.79, "per_area_of_the_cross_section_per_fOhm_m2": 0.63, "the_bulk's_per_fOhm_m2": 1.44, "over_the_bulk's": 0.439, "quanta_with_the_chemical_potential_shifted_by_eV": {"-0.2": 13.2, "-0.1": 11.6, "+0.1": 9.76, "+0.2": 11.1}, "percent_in_the_up_spin": 43, "conductivity_over_the_bulk's_if_all_states_had_one_lifetime": 0.128}}, "density_of_states_at_the_chemical_potential_per_eV_and_atom_of_the_conductor": 0.922, "the_bulk's_density_of_states": 0.577, "work_function_eV": 4.99, "excess_energy_eV_per_atom": 1.17, "excess_energy_per_nominal_surface_J_m2": 4.13, "moments_in_the_atoms'_spheres_muB": {"least": -0.67, "most": 0.8, "sum": 1.81}}, "PBEsol": {"lengths_scaled_by": 0.9967, "ballistic_conductance_along": {"[0001]": {"in_quanta_of_2e2_over_h": 13.3, "per_area_of_the_cross_section_per_fOhm_m2": 0.865, "the_bulk's_per_fOhm_m2": 1.45, "over_the_bulk's": 0.598, "quanta_with_the_chemical_potential_shifted_by_eV": {"-0.2": 16.0, "-0.1": 13.1, "+0.1": 15.1, "+0.2": 15.0}, "percent_in_the_up_spin": 51, "conductivity_over_the_bulk's_if_all_states_had_one_lifetime": 0.178}}, "density_of_states_at_the_chemical_potential_per_eV_and_atom_of_the_conductor": 1.33, "the_bulk's_density_of_states": 0.59, "work_function_eV": 5.08, "excess_energy_eV_per_atom": 1.224, "excess_energy_per_nominal_surface_J_m2": 4.35, "moments_in_the_atoms'_spheres_muB": {"least": -0.19, "most": 0.27, "sum": 0.96}}, "RPBE": {"lengths_scaled_by": 1.0085, "ballistic_conductance_along": {"[0001]": {"in_quanta_of_2e2_over_h": 12.6, "per_area_of_the_cross_section_per_fOhm_m2": 0.798, "the_bulk's_per_fOhm_m2": 1.41, "over_the_bulk's": 0.564, "quanta_with_the_chemical_potential_shifted_by_eV": {"-0.2": 15.3, "-0.1": 13.9, "+0.1": 12.6, "+0.2": 13.7}, "percent_in_the_up_spin": 46, "conductivity_over_the_bulk's_if_all_states_had_one_lifetime": 0.183}}, "density_of_states_at_the_chemical_potential_per_eV_and_atom_of_the_conductor": 1.16, "the_bulk's_density_of_states": 0.629, "work_function_eV": 4.84, "excess_energy_eV_per_atom": 1.042, "excess_energy_per_nominal_surface_J_m2": 3.62, "moments_in_the_atoms'_spheres_muB": {"least": -0.34, "most": 0.45, "sum": 1.41}}, "PBEsol+SOC": {"no_result": "It's magnetic in PBEsol, and we added spin–orbit coupling only where there are no moments."}}, "agreement_on_the_conductance_per_area": {"[0001]": {"range_across_methods_as_percent_of_their_mean": 31, "it_is": "below the bulk's in every method"}}, "inside_the_wire": {"about": "In r²SCAN. The shares of the conductance along [0001] weigh each state by its projections on the atoms' spheres, which favour d orbitals.", "a_bond_joins_atoms_of_the_ideal_cut_within_A": 3.21, "percent_of_the_bulk's_bonds_lost": 20, "mean_change_in_a_bond's_length_percent": -1.5, "widest_distance_across_between_nuclei_A": 10.7, "percent_of_atoms_that_lost_a_bond": 65, "percent_of_the_conductance_on_those": 72}, "structure_in_r²SCAN": {"repeat_A": [[4.3192, 0.0, 0.0]], "currents'_directions": {"[0001]": [1.0, 0.0, 0.0]}, "atoms_A": [["Os", 1.08, 5.598, 9.701], ["Os", 3.239, 6.964, 8.912], ["Os", 3.239, 4.239, 8.911], ["Os", 3.239, 5.602, 11.273], ["Os", 1.08, 6.97, 7.339], ["Os", 1.08, 4.221, 7.341], ["Os", 1.08, 8.329, 9.694], ["Os", 3.239, 5.597, 6.549], ["Os", 1.08, 2.867, 9.69], ["Os", 1.08, 4.242, 12.071], ["Os", 1.08, 6.953, 12.073], ["Os", 3.239, 8.327, 11.278], ["Os", 3.239, 2.875, 11.273], ["Os", 3.239, 8.357, 6.56], ["Os", 3.239, 2.838, 6.556], ["Os", 3.239, 9.697, 8.882], ["Os", 3.239, 1.5, 8.885], ["Os", 1.08, 5.606, 4.972], ["Os", 3.239, 4.255, 13.658], ["Os", 3.239, 6.941, 13.664], ["Os", 1.08, 9.592, 7.395], ["Os", 1.08, 1.609, 7.4], ["Os", 1.08, 1.495, 12.069], ["Os", 1.08, 9.697, 12.058], ["Os", 1.08, 8.254, 5.098], ["Os", 1.08, 5.596, 14.305], ["Os", 1.08, 2.962, 5.092], ["Os", 3.239, 6.883, 4.313], ["Os", 3.239, 4.314, 4.315], ["Os", 1.08, 10.912, 9.702], ["Os", 1.08, 0.285, 9.708], ["Os", 1.08, 2.935, 14.299], ["Os", 3.239, 10.907, 11.282], ["Os", 1.08, 8.271, 14.288], ["Os", 3.239, 0.304, 11.273], ["Os", 3.239, 1.589, 13.5], ["Os", 3.239, 9.62, 13.506]], "their_moments_muB": [-0.01, -0.01, -0.01, -0.01, 0.01, -0.08, 0.01, 0.0, 0.07, 0.07, -0.08, 0.0, 0.05, 0.03, -0.01, 0.03, 0.07, -0.02, 0.07, -0.01, -0.6, -0.37, 0.06, -0.02, 0.81, -0.37, -0.69, 0.73, -0.66, 0.81, 0.67, 0.67, 0.73, -0.69, 0.51, 0.51, -0.66]}, "notes_on_the_results": {"doubts": ["It has moments in r²SCAN, unlike the bulk in these runs. r²SCAN tends to overestimate a metal's moments, so they may be too large or spurious.", "The methods differ by over half on the largest moment, which is part of their spread."]}, "run_times": ["r²SCAN relaxation of a bulk crystal, in VASP, 2 runs (2 atoms): 18 to 80 s each on 16 vCPUs (AMD EPYC, Intel Xeon).", "r²SCAN bands of a bulk crystal, in VASP (2 atoms): 145 s on 16 vCPUs (AMD EPYC).", "PBEsol relaxation of a bulk crystal, in VASP, 2 runs (2 atoms): 9 to 31 s each on 16 vCPUs (AMD EPYC, Intel Xeon).", "PBEsol bands of a bulk crystal, in VASP (2 atoms): 44 s on 16 vCPUs (Intel Xeon).", "RPBE relaxation of a bulk crystal, in VASP, 2 runs (2 atoms): 13 to 30 s each on 16 vCPUs (AMD EPYC, Intel Xeon).", "RPBE bands of a bulk crystal, in VASP (2 atoms): 77 s on 16 vCPUs (AMD EPYC).", "PBEsol bands with spin–orbit coupling of a bulk crystal, in VASP (2 atoms): 180 s on 16 vCPUs (Intel Xeon).", "PBEsol relaxation of a wire, in VASP, 2 runs (37 atoms): 720 to 1,120 s each on 32 vCPUs (AMD EPYC).", "r²SCAN relaxation of a wire, in VASP, 2 runs (37 atoms): 1,031 to 3,764 s each on 32 vCPUs (AMD EPYC).", "r²SCAN single point of a wire, in VASP, 3 runs (37 atoms): 3,041 to 5,063 s each on 32 vCPUs (Intel Xeon).", "r²SCAN bands of a wire, in VASP (37 atoms): 11,374 s on 32 vCPUs (AMD EPYC).", "r²SCAN single point of a bulk crystal, in VASP (2 atoms): 27 s on 16 vCPUs (Intel Xeon).", "PBEsol bands of a wire, in VASP (37 atoms): 6,828 s on 32 vCPUs (AMD EPYC).", "PBEsol single point of a wire, in VASP (37 atoms): 854 s on 32 vCPUs (Intel Xeon).", "PBEsol single point of a bulk crystal, in VASP (2 atoms): 14 s on 16 vCPUs (AMD EPYC).", "RPBE bands of a wire, in VASP (37 atoms): 5,841 s on 32 vCPUs (AMD EPYC).", "RPBE single point of a wire, in VASP (37 atoms): 1,150 s on 32 vCPUs (AMD EPYC).", "RPBE single point of a bulk crystal, in VASP (2 atoms): 16 s on 16 vCPUs (AMD EPYC)."]}